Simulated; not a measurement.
{"property": "adsorption energy", "adsorbate": "CO2", "adsorbate_name": "carbon dioxide", "adsorbate_formula": "CO2", "surface": "bare hexagonal La₂O₃(0001)", "series": ["Adsorption of oxidants on bare hexagonal La₂O₃(0001), changing the oxidant", "Adsorption of CO2 on bare oxides, changing the oxide"], "definition": "The energy of the slab with one adsorbate, less those of the relaxed clean slab and the free adsorbate, so that a negative one means binding. It has no zero-point, thermal or spin–orbit term.", "method": "Plane-wave PAW DFT, with a dipole correction and Gaussian smearing of 0.01 eV, extrapolated to none. r²SCAN+rVV10 relaxed the slabs at a cutoff of 570 eV with the Γ point. rev-vdW-DF2, RPBE-D3, HSE06-D3 and ωB97M-V are self-consistent single points on those structures, at 510 eV (570 for ωB97M-V). D3 is the dftd3 library's, with zero damping for RPBE and Becke–Johnson damping for HSE06. The free adsorbate is in a box, at Γ. The DFT code's cutoffs are the middle of a smooth edge, and its single points have its search for lower electronic states. The slab's runs have no spin, and that with the adsorbate was tested for a magnetic state.", "slab": "The slab was cut from the bulk crystal, with 2 layers of five planes, of which the lowest is held. Its back is bare and relaxed. Its cell has 54 O and 36 La, and one adsorbate on one side, which is 0.83 per nm².", "search": "The learned potential PET-MAD with D3 proposed poses from 80 starts and 24 further moves. DFT took a few steps in 5 trials, and went on to relax 2. The search was for the whole molecule, and didn't look for its reactions, whose products may lie much lower. Starts were put in contact, so a barrier may lie between the gas and a structure here.", "known_errors": "Against 25 measured energies of small molecules on bare MgO, TiO₂ and ZnO, r²SCAN+rVV10 passed our check. It missed them by 0.12 eV on average (20% of their mean), always binding too strongly, and changes between like cases by 0.08 eV (23%). The other methods' errors in the energies were 9% in rev-vdW-DF2, 17% in RPBE-D3, 24% in HSE06-D3 and 19% in ωB97M-V. In 76 adsorptions of molecules on silicon and, less often, its oxide and nitride, mostly weak ones, the mean differences from our values corrected to CCSD(T) were 8% (0.05 eV) for r²SCAN+rVV10, 10% for rev-vdW-DF2, 12% for ωB97M-V, 15% for RPBE-D3 and 17% for HSE06-D3. In 70 random cases, two searches that were at least as thorough as this one differed by over 0.05 eV in five (by up to 1.2 eV, or about 50%), and in a sixth only one of them found a minimum with the molecule whole. So a lower structure is missed in a few per cent or more. In 25 cases, 1.3 to 2 times the area moved the energy by 0.02 eV on average (1%), and 0.19 at most. In 27 cases on nine crystalline faces, a slab half as thick again moved it by 0.01 eV on average (1%) and 0.08 at most, but on rutile TiO₂(110) the thickness moved it by up to 0.3 eV (12%).", "adsorption_energy_eV": {"r²SCAN+rVV10": -1.43, "rev-vdW-DF2": -1.09, "RPBE-D3": -0.56, "HSE06-D3": -1.51, "ωB97M-V": -1.44}, "agreement": "The 5 functionals agree on the sign. They span 0.95 eV, or 66% of r²SCAN+rVV10's value.", "in_r²SCAN+rVV10": {"geometry": {"about": "A bond here is a distance within 0.4 Å of the sum of two covalent radii, or 0.3 Å with H.", "binding": "2 of its O are each bonded to 2 La of the surface; its C is bonded to 3 La and 1 O of the surface. Within the slab 1 La–O bond opened.", "bonds_to_the_surface": {"adsorbate O (which had bonds to 1 C) to surface La (which had bonds to 6 O)": {"ang": [2.59, 2.59, 2.59, 2.59], "bond_index_ICOBI": [0.28, 0.28, 0.28, 0.28]}, "adsorbate C (which had bonds to 2 O) to surface O (which had bonds to 3 La)": {"ang": [1.29], "bond_index_ICOBI": [1.25]}, "adsorbate C (which had bonds to 2 O) to surface La (which had bonds to 6 O)": {"ang": [2.89, 2.89, 2.89], "bond_index_ICOBI": [0.04, 0.04, 0.04]}}, "height_of_its_lowest_O_over_the_outermost_O_ang": 0.9, "its_most_changed_bonds_free_and_adsorbed_ang": {"C–O": [[1.16, 1.289], [1.16, 1.288]]}, "angles_free_and_adsorbed_deg": {"at its bonded C": [[180.0], [119.7]]}, "largest_move_in_the_slab_but_for_H_ang": {"O": 1.61}, "shortest_distance_to_its_periodic_images_ang": 9.56}, "parts_of_the_energy_eV": {"straining_the_slab": 3.26, "straining_the_adsorbate": 3.6, "joining_the_two_in_those_shapes": -8.29}, "rVV10's_term_within_the_whole_eV": -0.23, "bader_charges_e": {"net_on_the_adsorbate's_atoms": -0.3, "at_its_closest_bonds_before_and_after": {"adsorbate O (which had bonds to 1 C)": [-1.17, -1.29], "surface O (which had bonds to 3 La)": [-1.38, -1.29], "adsorbate C (which had bonds to 2 O)": [2.34, 2.28], "surface La (which had bonds to 6 O)": [2.09, 2.11]}}, "dipole_of_the_free_adsorbate_debye": 0.0, "shift_of_the_vacuum_level_on_adsorption_eV": 0.45, "vibrations": {"about": "Harmonic and unscaled. The slab is fixed but for atoms bonded to the adsorbate (unless 6.5 or more times as heavy as their partner), so some modes are partly the slab's. The zero-point change is with all of it fixed. The adsorbed list has only modes with over 12% of their kinetic energy on the adsorbate. Modes against the surface are rough, and those under 100 cm⁻¹ aren't listed.", "free_per_cm": [2416, 1361, 668, 668], "adsorbed_per_cm": [1447, 1447, 1067, 874, 700, 700, 236, 209, 208, 204, 176, 176], "change_of_zero_point_energy_on_adsorption_eV": 0.07}, "other_relaxed_structures": [{"binding": "2 of its O are each bonded to 1 La of the surface; its C is bonded to 2 La and 1 O of the surface.", "closest_bonds": ["adsorbate O (which had bonds to 1 C) to surface La (which had bonds to 6 O), 2.51 Å", "adsorbate O (which had bonds to 1 C) to surface La (which had bonds to 6 O), 2.51 Å"], "energy_from_the_same_zero_eV": -1.14}], "structure": {"about": "In Å, from the slab's nearest atom, with z along the outward normal.", "cell_ang": [[11.786, 0.0, 0.0], [-5.893, 10.207, 0.0], [0.0, 0.0, 27.0]], "adsorbate": ["O -1.11 -1.93 0.00", "C -1.11 -0.64 0.07", "O -2.23 0.00 0.00"], "nearest_atoms_of_the_slab": ["O 0.00 0.00 0.00", "La 0.96 -1.84 -1.55", "La -3.19 -1.84 -1.55", "La -1.11 1.75 -1.55", "O 0.89 -4.10 -1.03", "O -5.11 -0.65 -1.03", "O -3.12 -4.10 -1.03", "O -3.11 2.82 -1.04", "O -1.12 -2.76 -3.02", "O -2.95 0.41 -3.02", "La -5.04 1.63 -1.52", "La -1.11 -5.18 -1.52", "O 0.71 0.41 -3.02"]}}, "orbital_levels_from_the_vacuum_eV": {"about": "A thin slab's edges differ from a thick crystal's, and may be those of either face. An empty level within 1.2 eV of the vacuum is left out.", "r²SCAN+rVV10": {"clean_slab_over_the_whole_zone": {"highest_filled": -5.74, "lowest_empty": -1.34}, "free_adsorbate": {"highest_filled": -9.39}, "clean_slab_on_the_mesh": {"highest_filled": -5.81, "lowest_empty": -1.34}, "with_the_adsorbate_on_the_mesh": {"highest_filled": -6.23, "lowest_empty": -2.0, "shares_of_those_on_the_adsorbate": [0.0, 0.08]}}, "HSE06": {"clean_slab_over_the_whole_zone": {"highest_filled": -6.36}, "free_adsorbate": {"highest_filled": -10.29}, "clean_slab_on_the_mesh": {"highest_filled": -6.44}, "with_the_adsorbate_on_the_mesh": {"highest_filled": -6.89, "lowest_empty": -1.6, "shares_of_those_on_the_adsorbate": [0.0, 0.08]}}}, "runs_below": "They are those on the slab with its adsorbate, and any that ran out of memory. The references' had like inputs, and are left out with their warnings. The first steps were stopped after six on purpose, which the DFT code can call a failure.", "run_times": ["search for poses with the learned potential PET-MAD-S 1.6.0 and D3 (93 atoms): 798 s on 16 vCPUs (AMD EPYC).", "r²SCAN+rVV10 first steps from several poses in the DFT code, 2 runs (93 atoms): 159 to 416 s each on 8 vCPUs (Intel Xeon).", "r²SCAN+rVV10 relaxation (93 atoms): 76 s on 8 vCPUs (AMD EPYC).", "r²SCAN+rVV10 forces at displaced structures, for vibrations, in the DFT code (93 atoms): 713 s on 8 vCPUs (AMD EPYC).", "r²SCAN+rVV10 single point, 2 runs (93 atoms): 176 to 194 s each on 8 vCPUs (AMD EPYC, Intel Xeon).", "rev-vdW-DF2 and RPBE single points (93 atoms): 42 s on 8 vCPUs (AMD EPYC).", "HSE06 single point (93 atoms): 340 s on 8 vCPUs (AMD EPYC).", "ωB97M-V single point (93 atoms): 923 s on 8 vCPUs (AMD EPYC)."]}